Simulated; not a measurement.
{"formula": "LuVO4", "space_group": "I4_1/a", "property": "infrared spectrum", "method": {"name": "r²SCAN, from the harmonic vibrations at Γ and the Born charges", "program": "dft", "known_error": "In our tests of r²SCAN on 200 measured infrared and Raman lines of 41 crystals, half of the frequencies were within 1.6% and nine in ten within 7%, soft ones worst, but no intensity was compared with a measurement."}, "notes": ["By symmetry, the optical modes are 3Ag + 5Bg + 5Eg, seen in Raman spectra alone; 4Au + 4Eu, seen in infrared spectra alone; and 3Bu, seen in neither.", "The lines are at their harmonic, transverse frequencies. Stability away from Γ wasn't calculated. Only some are described one by one, mostly the strongest. Intensities are areas, averaged over directions and for a mole of the formula as it's written. A relative one has the largest as 100, and is null where symmetry forbids the line. Brackets give the direction of the field that is absorbed. Only the main shares of the kinetic energy are given. A line with no motion named may still stretch bonds.", "The remaining notes are on the crystal's structure and ground state.", "A real form can lie above another if it is made at high pressure or temperature. DFT can also misrank two forms, as r²SCAN puts rutile above anatase, and hcp Co above bcc.", "In our tests on thirteen oxides of pentavalent V, the gap in r²SCAN was from 13% narrower than the measured one to 30% wider, and more often wider."], "values": {"infrared_active_lines": 8, "strongest_line_cm-1": 744, "its_intensity_km_per_mol": 3420, "total_intensity_km_per_mol": 6205, "highest_polar_longitudinal_frequency_cm-1": 915, "lines": [{"frequency_cm-1": 114, "symmetry": "Eg", "relative_intensity": null, "raman_active": true, "kinetic_energy": "Lu 96%"}, {"frequency_cm-1": 167, "symmetry": "Eu (⊥ c)", "relative_intensity": 18, "raman_active": false, "kinetic_energy": "O 65%, Lu 28%"}, {"frequency_cm-1": 171, "symmetry": "Au (∥ c)", "relative_intensity": 4, "raman_active": false, "kinetic_energy": "V 41%, Lu 36%, O 22%", "motion": "shifts VO₄ groups"}, {"frequency_cm-1": 223, "symmetry": "Eu (⊥ c)", "relative_intensity": 5, "raman_active": false, "kinetic_energy": "O 64%, V 24%"}, {"frequency_cm-1": 265, "symmetry": "Au (∥ c)", "relative_intensity": 7, "raman_active": false, "kinetic_energy": "O 87%", "motion": "bends VO₄ groups"}, {"frequency_cm-1": 363, "symmetry": "Eu (⊥ c)", "relative_intensity": 10, "raman_active": false, "kinetic_energy": "O 86%", "motion": "bends VO₄ groups"}, {"frequency_cm-1": 493, "symmetry": "Au (∥ c)", "relative_intensity": 3, "raman_active": false, "kinetic_energy": "O 96%", "motion": "bends VO₄ groups"}, {"frequency_cm-1": 732, "symmetry": "Au (∥ c)", "relative_intensity": 35, "raman_active": false, "kinetic_energy": "O 72%, V 28%", "motion": "stretches V–O antisymmetrically"}, {"frequency_cm-1": 744, "symmetry": "Eu (⊥ c)", "relative_intensity": 100, "raman_active": false, "kinetic_energy": "O 63%, V 37%", "motion": "stretches V–O antisymmetrically"}, {"frequency_cm-1": 843, "symmetry": "Ag", "relative_intensity": null, "raman_active": true, "kinetic_energy": "O 100%", "motion": "stretches V–O symmetrically"}], "all_absorbing_lines_cm-1": [167, 171, 223, 265, 363, 493, 732, 744], "their_relative_intensities": [18, 4, 5, 7, 10, 3, 35, 100]}, "structure": {"origin_choice": 2, "cell": {"a": 4.97, "c": 10.992}, "sites": [["Lu", "4a", 0, 0.25, 0.125], ["V", "4b", 0, 0.25, 0.625], ["O", "16f", 0.1502, 0.006, 0.2938]], "relaxed_in": "r²SCAN", "starting_structure": "a calculated one from the Materials Project"}, "ground_state": {"method": "r²SCAN", "program": "dft", "energy_above_hull_meV_per_atom": 21, "magnetic_order": "none"}, "notes_on_the_results": {"notes": ["The Born charges, as means over directions and each element's atoms, are 4.44 for Lu, 4.51 for V and −2.24 for O.", "The remaining notes are on the crystal's structure and ground state.", "The crystal lies 21 meV per atom above another structure of this formula, a measured one (COD 9013518) in space group I4_1/amd."]}, "run_times": {"this_property": ["r²SCAN DFPT Γ-point phonons, permittivity and Born charges with their ground state (12 atoms, 128 k-points): 2.2 min on 16 vCPUs (AMD EPYC)."]}}